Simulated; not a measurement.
{"formula": "Sr2CuAu4Sn3", "space_group": "P-4m2", "property": "Mössbauer parameters", "of": {"nucleus": "119Sn"}, "method": {"name": "r²SCAN", "program": "dft", "known_error": "In our tests its isomer shifts missed 27 measured ones by 0.12 mm/s on average, and its splittings were typically a quarter off, and too large for tin(II)."}, "notes": ["The parameters are for atoms at rest. Velocities are for the γ ray of 23.87 keV. The splitting has the sign of eQVzz, for the excited level's tabulated quadrupole moment Q of −132 mb (Stone, IAEA, INDC(NDS)-0833, 2021). A site's number counts its element's sites in the structure's order.", "The isomer shift is against CaSnO₃ or SnO₂, from the density at the nucleus by a straight line that is fitted to the measured shifts of 27 sites. How well it ranks similar crystals hasn't been tested.", "Spin–orbit coupling is left out, which can move the gradients at and beside Au and Sn. In our tests it moved some heavy elements' by next to nothing, and Bi's in Bi₂Se₃ by over half."], "structure": {"cell": {"a": 4.692, "c": 10.843}, "sites": [["Sr", "2g", 0, 0.5, 0.2476], ["Cu", "1a", 0, 0, 0], ["Au", "1c", 0.5, 0.5, 0.5], ["Au", "1d", 0, 0, 0.5], ["Au", "2g", 0, 0.5, 0.8814], ["Sn", "1b", 0.5, 0.5, 0], ["Sn", "2g", 0, 0.5, 0.6341]], "relaxed_in": "r²SCAN", "starting_structure": "a calculated one from the Alexandria database"}, "values": {"sites": {"Sn1": {"isomer_shift_mm_per_s": 1.79, "quadrupole_splitting_mm_per_s": 0.05, "Vzz_1e21_V_per_m2": -0.55, "asymmetry": 0, "Vzz_axis": "along c"}, "Sn2": {"isomer_shift_mm_per_s": 1.87, "quadrupole_splitting_mm_per_s": -0.14, "Vzz_1e21_V_per_m2": 1.74, "asymmetry": 0.12, "Vzz_axis": "along c (towards a neighbouring Au)"}}, "mean_isomer_shift_mm_per_s": 1.85}, "ground_state": {"method": "r²SCAN", "program": "dft", "energy_above_hull_meV_per_atom": 30, "magnetic_order": "none"}, "notes_on_the_results": {"notes": ["By Löwdin's projections, Sn1's valence shell holds 1.47 s and 3.19 p electrons, of which the p orbital along the axis of Vzz holds 1.04 electrons, and the two across it 1.08 each on average; Sn2's valence shell holds 1.48 s and 3.07 p electrons, of which the p orbital along the axis of Vzz holds 0.98 electrons, and the two across it 1.04 each on average. These counts move charge from anions to cations, so they compare only between sites with like neighbours, and to about 0.03 electron. In our tests an imbalance of under 0.2 electron followed the gradient poorly. In a few test crystals an s electron was worth about +3.6 mm/s of shift, and a p electron −0.4."]}, "run_times": {"this_property": ["r²SCAN single point with electric field gradients (10 atoms, 1,620 k-points): 33 s on 16 vCPUs (AMD EPYC).", "r²SCAN single point with electric field gradients (10 atoms, 768 k-points): 60 s on 4 vCPUs (AMD EPYC).", "r²SCAN single point (10 atoms, 384 k-points): 56 s on 4 vCPUs (AMD EPYC).", "Together these used 17 vCPU-minutes."]}}